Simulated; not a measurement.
{"formula": "AgCuF3", "space_group": "C2/c", "property": "a calculation that gave no result", "of": {"calculation": "magnetocrystalline anisotropy", "settings": {"functional": "r2SCAN", "self-consistent": false}}, "method": {"name": "magnetocrystalline anisotropy, for the crystal as relaxed in r²SCAN+U (U = 3 eV on Cu)", "program": "dft"}, "notes": ["The remaining notes are on the crystal's structure and ground state.", "In our tests on five chlorides and bromides, the gap in r²SCAN with a U was up to 1.5 eV too narrow. We have tested no fluoride, whose gap may be several eV too narrow.", "r²SCAN+U can choose the wrong magnetic order, or give one to a crystal that really has none.", "Where Cu is beyond divalent, the gap and the moments can be false: r²SCAN with a U gave both to LaCuO₃, whose films are paramagnetic metals (Wang et al., arXiv:2504.07369, 2025).", "With a U, an order of the d orbitals can distort a crystal far more than it really does."], "structure": {"cell": {"a": 9.428, "b": 5.765, "c": 5.698, "beta": 126.81}, "sites": [["Ag", "4e", 0, 0.2437, 0.25], ["Cu", "4c", 0.25, 0.25, 0], ["F", "4e", 0, 0.6537, 0.25], ["F", "8f", 0.1992, 0.023, 0.1787]], "relaxed_in": "r²SCAN+U (U = 3 eV on Cu)", "starting_structure": "a calculated one from the Materials Project"}, "ground_state": {"method": "r²SCAN+U", "program": "dft", "energy_above_hull_meV_per_atom": 1, "magnetic_order": "antiferromagnetic"}, "notes_on_the_results": {"notes": ["The anisotropy is not settled, since second variation couldn't be solved, and self-consistent runs alone aren't made for an order of so low a symmetry. The finest k-mesh has 36 points, with a smearing of 0.05 eV.", "The remaining notes are on the crystal's structure and ground state.", "The crystal's relaxation began in space group R-3c with 10 atoms in the primitive cell, and didn't keep that symmetry."]}, "run_times": {"this_calculation": ["r²SCAN single point with force-theorem magnetic anisotropy, stopped by an error (20 atoms, 36 k-points, spin-polarised): 36 s on 16 vCPUs (AMD EPYC).", "r²SCAN single point (20 atoms, 36 k-points, spin-polarised): 55 s on 4 vCPUs (AMD EPYC).", "pymatgen, Ewald sums of magnetic dipoles: 2 s on 4 vCPUs (AMD EPYC).", "Together these used 13 vCPU-minutes."]}}